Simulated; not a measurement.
{"formula": "Ba2InGeTe5", "space_group": "Cmc2_1", "property": "plasma frequency and Fermi velocity", "method": {"name": "r²SCAN+rVV10", "program": "The DFT code and BoltzTraP2 26.3.1", "known_error": "In our tests on 28 metals, its plasma frequencies missed the measured ones by 13% in the median and were mostly too high, most of all in the magnets Fe and FeSn, at 1.7 and 2.6 times the measured."}, "notes": ["BoltzTraP2 interpolated the bands from 1104 irreducible k-points. The sums over the Fermi surface are at 300 K, without spin–orbit coupling. The plasma frequency is Drude's, unscreened. All electrons are taken to have one mean free path λ, which isn't calculated. Correlations that make electrons heavier are left out."], "values": {"plasma_frequency_eV": 1.71, "rms_fermi_velocity_1e5_m_per_s": 3.22, "resistivity_times_mean_free_path_1e-16_ohm_m2": 62.4, "lowest_plasma_frequency_eV": 0.5, "highest_plasma_frequency_eV": 2.42, "resistivity_times_mean_free_path_along_best_axis_1e-16_ohm_m2": 36.4, "resistivity_times_mean_free_path_along_worst_axis_1e-16_ohm_m2": 301}, "structure": {"cell": {"a": 4.535, "b": 20.713, "c": 13.461}, "sites": [["Ba", "4a", 0, 0.1131, 0], ["Ba", "4a", 0, 0.1253, 0.3847], ["In", "4a", 0, 0.4277, 0.238], ["Ge", "4a", 0, 0.2299, 0.6653], ["Te", "4a", 0, 0.0468, 0.6234], ["Te", "4a", 0, 0.2795, 0.0287], ["Te", "4a", 0, 0.2994, 0.3175], ["Te", "4a", 0, 0.3574, 0.6899], ["Te", "4a", 0, 0.4992, 0.4115]], "relaxed_in": "r²SCAN+rVV10", "starting_structure": "a calculated one from the Alexandria database"}, "ground_state": {"method": "r²SCAN+rVV10", "program": "dft", "energy_above_hull_meV_per_atom": 75, "magnetic_order": "none"}, "notes_on_the_results": {"notes": ["The plasma frequency is 2.42 eV along c, 1.64 along a and 0.50 along b, with a root mean square of 1.71. On their own k-mesh, these sums have 0.38 states per eV and atom at the Fermi level.", "The resistivity times λ is 36.4 × 10⁻¹⁶ Ω m² along c, 57.9 along a and 301 along b, with a harmonic mean of 62.4."]}, "run_times": {"this_property": ["r²SCAN+rVV10 single point with band energies, 9 runs (18 atoms, 80 k-points): from 42 s (bands at 165 k-points) to 7.5 min (bands at 1,104 k-points) on 16 vCPUs, summing to 24 min.", "BoltzTraP2, band interpolation and Boltzmann transport, 5 runs (18 atoms): from 1 s (4 bands, 28 irreducible k-points) to 6 s (5 bands, 1,104 irreducible k-points) on 4 vCPUs (AMD EPYC), summing to 14 s.", "Together these used 6.4 vCPU-hours."]}}